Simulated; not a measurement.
{"formula": "Cd2P3I", "space_group": "C2/c", "property": "effective masses", "method": {"name": "r²SCAN without spin–orbit coupling or phonons, as the bare bands' conductivity masses, averaged over each edge's carriers at 300 K", "program": "The DFT code and BoltzTraP2 26.3.1", "known_error": "In our tests against HSE06 with spin–orbit coupling, r²SCAN's mean masses were 8% off for the electrons of 12 semiconductors and 13% off for the holes of nine, which were mostly too light."}, "notes": ["A carrier's mass is the harmonic mean over directions.", "The distance to the next band is the least at one k-point, among the states within 0.1 eV of the edge.", "Coordinates of k are in the reciprocal axes of the conventional cell.", "The remaining notes are on the crystal's structure and ground state.", "A measured crystal that otherwise matches it is reported with a distortion to a lower symmetry, which the calculated one lacks.", "The gap in r²SCAN is typically 20 to 30% too narrow, by our tests."], "values": {"electron_mass_mₑ": 0.31, "electron_masses_by_direction_mₑ": {"at 10° from the normal to the bc plane": 0.24, "along b": 0.36, "at 10° from c": 0.37}, "electron_density_of_states_mass_mₑ": 0.49, "effective_density_of_conduction_states_at_300_K_per_cm3": 8.5e+18, "conduction_bottom_at": "near k = (0, 0.5, 0)", "distance_to_the_next_conduction_band_eV": 0.74, "hole_mass_mₑ": 0.7, "hole_masses_by_direction_mₑ": {"at 7° from the normal to the ab plane": 0.44, "at 7° from a": 0.82, "along b": 1.2}, "hole_density_of_states_mass_mₑ": 1.1, "effective_density_of_valence_states_at_300_K_per_cm3": 2.9e+19, "valence_top_at": "near k = (0.74, 0, −0.22)", "distance_to_the_next_valence_band_eV": 0.49}, "structure": {"cell": {"a": 8.32, "b": 9.355, "c": 7.581, "beta": 99.5}, "sites": [["Cd", "8f", 0.2485, 0.1422, 0.221], ["P", "4e", 0, 0.305, 0.25], ["P", "8f", 0.1105, 0.4545, 0.461], ["I", "4e", 0, 0.8788, 0.25]], "relaxed_in": "r²SCAN", "starting_structure": "a measured one from the Crystallography Open Database"}, "ground_state": {"method": "r²SCAN", "program": "dft", "energy_above_hull_meV_per_atom": 4, "magnetic_order": "none"}, "notes_on_the_results": {"notes": ["The remaining notes are on the crystal's structure and ground state.", "The crystal's relaxation began in space group Cc with 12 atoms in the primitive cell, and ended within 0.03 Å of the higher symmetry of space group C2/c."]}, "run_times": {"this_property": ["r²SCAN single point with band energies, 2 runs (12 atoms, 32 k-points): 9 s (bands at 1 k-point) and 26 s (bands at 56 k-points) on 4 vCPUs (AMD EPYC).", "r²SCAN single point with band energies, 5 runs (12 atoms, 32 k-points): from 16 s (bands at 257 k-points) to 26 s (bands at 320 k-points) on 16 vCPUs (AMD EPYC), summing to 2.0 min.", "BoltzTraP2, band interpolation and Boltzmann transport (12 atoms, 3 bands, 766 irreducible k-points): 21 s on 4 vCPUs (Intel Xeon).", "Together these used 35 vCPU-minutes."]}}